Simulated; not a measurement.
{"material": "Pm-3m ScPt₃(111) on P6₄22 TaSi₂(0001)", "family": "joints between two conductors", "design": {"substrate": "TaSi2", "film": "ScPt3", "fit": 1}, "method": "One abrupt interface between two stoichiometric slabs in vacuum, at 0 K, with the film strained to the substrate. Indices are on the axes of each space group's standard setting. Each crystal was relaxed beforehand in r²SCAN+rVV10 in VASP. The learned potential PET-MAD ranked its faces and endings, and with D3 chose the arrangement, and but for magnetic metals and some other magnets set the film's thinning and inner displacements and each slab's far face, which DFT holds as they are. r²SCAN+rVV10 in our DFT code (PAW, 480 eV, dipole correction) relaxed up to 6 Å on each side of the interface, and the same atoms of each slab alone, for up to three pairs of endings. The values are those of the pair with the highest work of separation less the cost of its two cuts, which is the potential's less what the bare slabs gain in DFT.", "check_against_measurements": {"summary": "The works were compared with published values for 30 pairs. The 6 pairs of solid elements, whose values rest on estimated surface energies, were 0.27 J/m² off (root mean square), but the 24 of a metal on a carbide, nitride or boride, mostly measured as liquid drops and then raised by 28% (the median by which the solid metals' calculated surface energies exceed their liquids' measured surface tensions), were 1.3 J/m² too high on average, and their differences hardly beat predicting none (1.15 against 1.26 J/m²). The work functions of 41 faces, nearly all of elements, were 0.31 eV off, and 0.11 eV too low on average. Works between other compounds, and the distance, are unchecked. About a fifth of the library was added after this comparison: most of its magnets, ordered alloys and semimetals, every crystal of over 24 atoms, and those with Pr, Nd or a noble gas.", "properties": {"work of separation": {"bar": "missed, with an error in a change of 1.18 J/m², against a bar of 0.45 and 1.44 for predicting no change", "least_change_taken_as_resolved": "1.45 J/m²"}, "contact potential": {"bar": "missed, with an error in a change of 0.41 eV, against a bar of 0.30 and 0.82 for predicting no change", "least_change_taken_as_resolved": "0.45 eV"}}}, "warnings": ["Nothing tests how far the two crystals would react in time, or whether this interface could be grown. Other faces, endings or oxygen contents can give very different values."], "substrate": {"formula": "TaSi2", "space_group": "P6_422", "lattice_lengths_A": [4.767, 4.767, 6.553], "face": "(0001)", "cells_in_the_ending": 1, "outer_planes_before_relaxing": "TaSi₂, TaSi₂ at 2.2 Å", "on_the_relaxed_bare_face": "each element's outermost atom lies at a depth of 0.0 Å for Si and 0.2 Å for Ta", "bare_work_function_eV": 4.26}, "film": {"formula": "ScPt3", "space_group": "Pm-3m", "lattice_lengths_A": [3.973, 3.973, 3.973], "face": "(111)", "cells_in_the_ending": 1, "outer_planes_before_relaxing": "ScPt₃, ScPt₃ at 2.3 Å", "on_the_relaxed_bare_face": "each element's outermost atom lies at a depth of 0.0 Å for Sc and 0.1 Å for Pt", "note": "The lattice lengths are the unstrained crystal's, and the bare levels the strained film's.", "bare_work_function_eV": 4.99}, "fit": "3 cells of ScPt₃(111) on 4 of TaSi₂(0001), with [11-2] along [11-20], in 78.7 Å² and 144 atoms; the film is strained by −2.0% and −2.0% in the plane and +1.7% along its normal", "values": {"work_of_separation_J_per_m2": 4.45, "shortest_distance_across_A": 2.37, "contact_potential_eV": 0.73}, "standard_errors": {}, "definitions": {"work_of_separation_J_per_m2": "The energy to part the interface into two relaxed slabs, with the film still strained.", "shortest_distance_across_A": "The shortest distance between an atom of the substrate and one of the film.", "contact_potential_eV": "The film's work function less the substrate's, on the bare faces that join."}, "search": ["the learned potential PET-MAD, with D3's dispersion, relaxed 32 placings, and has a work of separation of 4.48 J/m² for this one", "TaSi₂ ends, before relaxing and in one cell of its face, in TaSi₂, TaSi₂ at 2.2 Å", "ScPt₃ ends, before relaxing and in one cell of its face, in ScPt₃, ScPt₃ at 2.3 Å"], "other_endings": [], "bonding": "shortest distance across 2.37 Å (Pt–Si, the film's atom first); contacts within 1.17 times their covalent radii and 0.7 Å of both atoms' shortest: Pt–Si 15.2 per nm² at 2.37–2.62 Å, Pt–Ta 10.2 per nm² at 2.72–3.04 Å, Sc–Si 5.1 per nm² at 2.79–2.83 Å, Sc–Ta 2.5 per nm² at 2.98 Å", "structure": {"cell_A": [[9.534, 0.0, 0.0], [-4.767, 8.257, 0.0], [0.0, 0.0, 38.4]], "symbols": "Ta Si Si Ta Si Si Ta Si Si Ta Si Si Ta Si Si Ta Si Si Ta Si Si Ta Si Si Ta Si Si Ta Si Si Ta Si Si Ta Si Si Ta Si Si Ta Si Si Ta Si Si Ta Si Si Ta Si Si Ta Si Si Ta Si Si Ta Si Si Ta Si Si Ta Si Si Ta Si Si Ta Si Si Sc Pt Pt Pt Sc Pt Pt Pt Sc Pt Pt Pt Sc Pt Pt Pt Sc Pt Pt Pt Sc Pt Pt Pt Sc Pt Pt Pt Sc Pt Pt Pt Sc Pt Pt Pt Sc Pt Pt Pt Sc Pt Pt Pt Sc Pt Pt Pt Sc Pt Pt Pt Sc Pt Pt Pt Sc Pt Pt Pt Sc Pt Pt Pt Sc Pt Pt Pt Sc Pt Pt Pt", "substrate_atoms": 72, "positions_from_the_learned_potential_A": [[1.19, 2.06, 6.87], [-1.23, 3.4, 6.77], [3.61, 0.73, 6.77], [2.38, 0.0, 8.97], [2.39, 2.82, 8.97], [-0.0, 1.31, 8.97], [3.58, 2.06, 11.13], [1.24, 3.47, 11.14], [1.14, 0.67, 11.14], [1.19, 2.06, 13.31], [-1.24, 3.48, 13.33], [3.63, 0.67, 13.31], [-2.38, 8.24, 15.46], [2.37, 2.83, 15.47], [-0.01, 1.31, 15.47], [3.62, 2.09, 17.56], [1.19, 3.3, 17.76], [1.27, 0.84, 17.57], [-1.19, 6.19, 6.87], [-3.61, 7.53, 6.77], [1.22, 4.86, 6.77], [-0.0, 4.13, 8.97], [0.0, 6.95, 8.97], [-2.38, 5.44, 8.97], [1.19, 6.19, 11.13], [-1.14, 7.59, 11.14], [-1.24, 4.79, 11.14], [-1.2, 6.19, 13.32], [-3.63, 7.6, 13.3], [1.24, 4.78, 13.32], [0.01, 4.13, 15.53], [-0.01, 6.97, 15.48], [-2.38, 5.43, 15.48], [1.16, 6.16, 17.56], [-1.25, 7.49, 17.69], [-1.21, 4.9, 17.7], [5.96, 2.06, 6.87], [3.54, 3.4, 6.77], [8.37, 0.73, 6.77], [7.15, 0.0, 8.97], [7.15, 2.82, 8.97], [4.77, 1.31, 8.97], [8.34, 2.06, 11.13], [6.01, 3.47, 11.14], [5.91, 0.67, 11.14], [5.96, 2.07, 13.31], [3.52, 3.47, 13.32], [8.39, 0.66, 13.3], [7.14, 0.01, 15.47], [7.14, 2.83, 15.47], [4.77, 1.29, 15.47], [-1.19, 2.1, 17.6], [5.97, 3.36, 17.7], [6.03, 0.78, 17.73], [3.58, 6.19, 6.87], [1.16, 7.53, 6.77], [5.99, 4.86, 6.77], [4.77, 4.13, 8.97], [4.77, 6.95, 8.97], [2.38, 5.44, 8.97], [5.96, 6.19, 11.13], [3.63, 7.59, 11.14], [3.52, 4.79, 11.14], [3.57, 6.19, 13.31], [1.13, 7.59, 13.31], [6.01, 4.79, 13.32], [4.76, 4.12, 15.51], [4.78, 6.95, 15.47], [2.39, 5.42, 15.47], [5.95, 6.16, 17.62], [3.49, 7.41, 17.58], [3.58, 4.95, 17.72], [3.94, 4.18, 31.63], [6.31, 0.07, 31.57], [6.31, 2.78, 31.58], [3.96, 1.43, 31.58], [5.53, 1.43, 29.3], [3.15, 5.55, 29.26], [3.15, 2.8, 29.26], [5.53, 4.18, 29.26], [7.12, 4.18, 26.96], [4.73, 2.8, 26.96], [4.73, 5.55, 26.96], [7.12, 1.43, 26.96], [3.94, 4.18, 24.62], [6.32, 0.05, 24.62], [6.32, 2.8, 24.62], [3.94, 1.43, 24.62], [5.51, 1.42, 22.28], [3.14, 5.54, 22.3], [3.14, 2.81, 22.28], [5.53, 4.17, 22.33], [7.14, 4.15, 20.12], [4.77, 2.83, 19.94], [4.75, 5.51, 19.97], [7.17, 1.39, 19.95], [-0.83, 6.93, 31.63], [1.55, 2.82, 31.57], [1.55, 5.53, 31.58], [-0.8, 4.18, 31.58], [0.76, 4.18, 29.3], [3.15, 0.05, 29.26], [-1.62, 5.56, 29.26], [0.76, 6.93, 29.26], [2.35, 6.93, 26.96], [-0.03, 5.55, 26.96], [4.73, 0.05, 26.96], [2.35, 4.18, 26.96], [-0.83, 6.93, 24.62], [1.55, 2.8, 24.62], [1.55, 5.55, 24.62], [-0.83, 4.18, 24.62], [0.78, 4.19, 22.29], [3.16, 0.04, 22.3], [-1.62, 5.55, 22.32], [0.76, 6.94, 22.27], [2.39, 6.93, 20.16], [-0.06, 5.54, 19.94], [4.74, 0.02, 19.59], [2.38, 4.17, 19.64], [8.71, 1.43, 31.63], [6.31, 5.57, 31.57], [1.55, 0.03, 31.58], [3.96, 6.93, 31.58], [5.53, 6.93, 29.3], [7.91, 2.8, 29.26], [7.91, 0.05, 29.26], [0.76, 1.43, 29.26], [2.35, 1.43, 26.96], [9.5, 0.05, 26.96], [-0.03, 2.8, 26.96], [-2.42, 6.93, 26.96], [8.71, 1.43, 24.62], [6.32, 5.55, 24.62], [1.55, 0.05, 24.62], [3.94, 6.93, 24.62], [5.52, 6.94, 22.26], [7.92, 2.78, 22.32], [7.93, 0.05, 22.3], [0.76, 1.41, 22.3], [2.34, 1.39, 20.16], [-0.01, 0.02, 19.39], [-0.02, 2.76, 19.97], [-2.38, 6.91, 19.96]], "relaxed_positions_A": [[1.19, 2.06, 6.87], [-1.23, 3.4, 6.77], [3.61, 0.73, 6.77], [2.38, 0.0, 8.97], [2.39, 2.82, 8.97], [-0.0, 1.31, 8.97], [3.58, 2.06, 11.13], [1.24, 3.47, 11.14], [1.14, 0.67, 11.14], [1.19, 2.06, 13.32], [-1.24, 3.47, 13.33], [3.63, 0.67, 13.32], [-2.38, 8.25, 15.49], [2.38, 2.84, 15.5], [-0.0, 1.28, 15.51], [3.61, 2.08, 17.6], [1.18, 3.29, 17.8], [1.29, 0.82, 17.66], [-1.19, 6.19, 6.87], [-3.61, 7.53, 6.77], [1.22, 4.86, 6.77], [-0.0, 4.13, 8.97], [0.0, 6.95, 8.97], [-2.38, 5.44, 8.97], [1.19, 6.19, 11.13], [-1.14, 7.59, 11.14], [-1.24, 4.79, 11.14], [-1.19, 6.19, 13.33], [-3.64, 7.6, 13.31], [1.24, 4.79, 13.32], [0.01, 4.14, 15.55], [-0.0, 6.98, 15.5], [-2.4, 5.43, 15.5], [1.16, 6.18, 17.6], [-1.27, 7.49, 17.76], [-1.24, 4.86, 17.74], [5.96, 2.06, 6.87], [3.54, 3.4, 6.77], [8.37, 0.73, 6.77], [7.15, 0.0, 8.97], [7.15, 2.82, 8.97], [4.77, 1.31, 8.97], [8.34, 2.06, 11.13], [6.01, 3.47, 11.14], [5.91, 0.67, 11.14], [5.96, 2.07, 13.33], [3.52, 3.47, 13.32], [8.4, 0.66, 13.31], [7.14, 0.01, 15.5], [7.16, 2.84, 15.5], [4.77, 1.28, 15.5], [-1.18, 2.1, 17.65], [5.99, 3.41, 17.73], [6.05, 0.79, 17.8], [3.58, 6.19, 6.87], [1.16, 7.53, 6.77], [5.99, 4.86, 6.77], [4.77, 4.13, 8.97], [4.77, 6.95, 8.97], [2.38, 5.44, 8.97], [5.96, 6.19, 11.13], [3.63, 7.59, 11.14], [3.52, 4.79, 11.14], [3.57, 6.19, 13.32], [1.13, 7.59, 13.32], [6.01, 4.79, 13.33], [4.76, 4.12, 15.53], [4.77, 6.98, 15.5], [2.38, 5.42, 15.5], [5.94, 6.18, 17.66], [3.48, 7.44, 17.66], [3.59, 4.98, 17.77], [3.95, 4.16, 31.69], [6.32, 0.05, 31.63], [6.32, 2.76, 31.63], [3.97, 1.41, 31.63], [5.54, 1.41, 29.36], [3.16, 5.53, 29.31], [3.16, 2.79, 29.31], [5.54, 4.16, 29.31], [7.13, 4.16, 27.01], [4.74, 2.78, 27.01], [4.74, 5.54, 27.01], [7.13, 1.41, 27.01], [3.95, 4.16, 24.68], [6.33, 0.03, 24.68], [6.33, 2.78, 24.68], [3.95, 1.41, 24.68], [5.52, 1.4, 22.35], [3.15, 5.51, 22.36], [3.16, 2.8, 22.32], [5.54, 4.16, 22.37], [7.13, 4.14, 20.17], [4.78, 2.81, 19.97], [4.77, 5.49, 20.02], [7.16, 1.38, 20.01], [-0.82, 6.91, 31.69], [1.56, 2.8, 31.63], [1.56, 5.52, 31.63], [-0.79, 4.16, 31.63], [0.77, 4.16, 29.36], [3.16, 0.03, 29.31], [-1.61, 5.54, 29.31], [0.77, 6.91, 29.31], [2.36, 6.91, 27.01], [-0.02, 5.54, 27.01], [4.74, 0.03, 27.01], [2.36, 4.16, 27.01], [-0.82, 6.91, 24.68], [1.56, 2.78, 24.68], [1.56, 5.54, 24.68], [-0.82, 4.16, 24.68], [0.78, 4.17, 22.35], [3.17, 0.02, 22.35], [-1.61, 5.54, 22.36], [0.75, 6.92, 22.31], [2.41, 6.89, 20.21], [-0.06, 5.52, 19.97], [4.75, 0.0, 19.64], [2.38, 4.14, 19.65], [8.72, 1.41, 31.69], [6.32, 5.56, 31.63], [1.56, 0.01, 31.63], [3.97, 6.91, 31.63], [5.54, 6.91, 29.36], [7.92, 2.78, 29.31], [7.92, 0.03, 29.31], [0.77, 1.41, 29.31], [2.36, 1.41, 27.01], [9.51, 0.03, 27.01], [-0.02, 2.78, 27.01], [-2.41, 6.91, 27.01], [8.72, 1.41, 24.68], [6.33, 5.54, 24.68], [1.56, 0.03, 24.68], [3.95, 6.91, 24.68], [5.53, 6.93, 22.33], [7.93, 2.76, 22.36], [7.93, 0.03, 22.35], [0.76, 1.4, 22.35], [2.35, 1.38, 20.21], [-0.02, 0.02, 19.5], [-0.02, 2.76, 20.02], [-2.38, 6.89, 20.01]], "largest_force_eV_per_A": 0.037}, "run_times": ["structure search with the learned potential PET-MAD and D3 (144 atoms): 261 s on 16 vCPUs (AMD EPYC).", "r²SCAN+rVV10 relaxation of a slab in our DFT code, 3 runs (72 to 144 atoms): 58 to 191 s each on 16 vCPUs (AMD EPYC).", "r²SCAN+rVV10 single point of a slab in our DFT code, 3 runs (72 to 144 atoms): 63 to 256 s each on 16 vCPUs (AMD EPYC)."]}